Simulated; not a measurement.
{"formula": "Ba5P9", "space_group": "Fdd2", "property": "relaxed structure and formation energy", "method": {"name": "r²SCAN+rVV10", "program": "dft", "known_error": "On compounds with a large volume per atom in our tests, it missed measured formation enthalpies by 0.06 eV per atom and volumes by 1.7% on average. Its competing phases and elements may have used any of our builds. Put on one zero, their energies agreed within 0.13 meV per atom in nine of ten, but about one magnetic run in fifty ended in another state."}, "notes": ["A learned potential took the relaxation's first steps, and DFT finished it. No distortion of lower symmetry was looked for, except any that an order of spins or orbitals brings, so the crystal may be unstable against one.", "The hull is built from a list of measured and predicted phases of these elements, in the same method. Most of those were relaxed by a learned potential and then loosely by DFT, which in a few left the potential's cell as it was.", "The states at the Fermi level are averaged over about 0.1 eV.", "A label such as Ba1 counts that element's sites, in the structure's order.", "The formation energy is relative to bcc Ba and black P (measured enthalpies usually start from red P or else from white P, which lies higher).", "Our list of phases has no other structure of this formula, so none was compared."], "values": {"formation_energy_eV_per_atom": -1.058, "energy_above_hull_meV_per_atom": 0, "cohesive_energy_eV_per_atom": 4.13, "band_gap_eV": 0.0, "states_at_fermi_level_per_eV_per_atom": 0.2, "unenhanced_sommerfeld_coefficient_mJ_per_K2_per_mol_of_atoms": 0.47, "density_g_per_cm3": 4.2, "volume_Å3_per_atom": 27.25, "magnetic_order": "none", "dimensions_of_bonding": 3, "is_polar": true, "nearest_neighbours_Å": {"P–P": 2.17, "Ba–P": 3.13}, "neighbours": {"Ba1": "10 P at 3.34 to 3.71 Å [1 more P at 3.93 Å]", "Ba2": "11 P at 3.25 to 3.85 Å [1 more P at 4.07 Å]", "Ba3": "8 P at 3.13 to 3.61 Å", "P1": "2 P at 2.21 Å (116° apart) and 4 Ba (2 at 3.32 and 2 at 3.80 Å)", "P2, P3 and P5": "2 P at 2.17 to 2.21 Å (101 to 114° apart) and 5 Ba at 3.13 to 3.83 Å", "P4": "1 P at 2.17 Å and 6 Ba at 3.14 to 3.37 Å"}, "lowest_mixture_of_other_formulas": [{"formula": "BaP2", "space_group": "P2_1/c", "share_of_atoms": 0.75, "formation_energy_eV_per_atom": -1.016, "structure_is_from": "the Materials Project"}, {"formula": "Ba3P4", "space_group": "Fdd2", "share_of_atoms": 0.25, "formation_energy_eV_per_atom": -1.186, "structure_is_from": "the Materials Project"}], "energy_above_that_mixture_meV_per_atom": 0}, "measured": ["Measured at an unlisted temperature: a = 15.626 Å, b = 18.968 Å and c = 10.272 Å (Eisenmann and Rößler, Zeitschrift für anorganische und allgemeine Chemie 629, 459, 2003; COD 1533116). The relaxed volume is 0.2% larger. In the measured cell, the relaxed fractional coordinates put every atom within 0.04 Å of its measured place.", "Measured: volume 27.18 Å³/atom (diffraction)."], "structure": {"cell": {"a": 15.687, "b": 18.969, "c": 10.256}, "sites": [["Ba", "8a", 0, 0, 0], ["Ba", "16b", 0.0125, 0.1828, 0.7677], ["Ba", "16b", 0.0155, 0.1088, 0.3641], ["P", "8a", 0, 0, 0.6165], ["P", "16b", 0.04, 0.3238, 0.5917], ["P", "16b", 0.0979, 0.1754, 0.0594], ["P", "16b", 0.1058, 0.2394, 0.491], ["P", "16b", 0.1145, 0.0284, 0.73]], "relaxed_in": "r²SCAN+rVV10", "before_relaxation": {"source": "a measured one from the Crystallography Open Database", "space_group": "Fdd2", "cell": {"a": 15.626, "b": 18.968, "c": 10.272}, "sites": [["Ba", "8a", 0, 0, 0], ["Ba", "16b", 0.0131, 0.1833, 0.7666], ["Ba", "16b", 0.0156, 0.1086, 0.3633], ["P", "8a", 0, 0, 0.6139], ["P", "16b", 0.039, 0.3248, 0.5881], ["P", "16b", 0.0992, 0.1764, 0.0597], ["P", "16b", 0.1061, 0.2395, 0.4907], ["P", "16b", 0.1145, 0.029, 0.7285]]}}, "notes_on_the_results": {"notes": ["Through its 10 P, Ba1 shares faces with 8 Ba, edges with 4 Ba, and corners with 8 Ba. Through its 11 P, Ba2 shares faces with 7 Ba, edges with 7 Ba, and corners with 8 Ba. Through its 8 P, Ba3 shares faces with 6 Ba, edges with 5 Ba, and corners with 5 Ba.", "The relaxed crystal is itself among the listed phases, one from the Materials Project, and the Materials Project or the COD lists a sample in its space group.", "No moments survive from a start with parallel spins."]}, "run_times": {"relaxation_and_ground_state": ["The learned potential PET-MAD, first guess at the structure, which DFT may not use (28 atoms): 14 s on 4 vCPUs (AMD EPYC).", "r²SCAN+rVV10 single point (28 atoms, 16 k-points, spin-polarised): 43 s on 4 vCPUs (Intel Xeon 6975P-C).", "r²SCAN+rVV10 single point, 3 runs (28 atoms): from 8 s (45 k-points, light settings) to 31 s (135 k-points) on 16 vCPUs, summing to 53 s.", "r²SCAN+rVV10 relaxation (28 atoms, 48 k-points, 6 steps): 6 s on one H100 GPU.", "r²SCAN+rVV10 single point with band energies (28 atoms, 75 k-points, bands at 88 k-points): 38 s on 16 vCPUs (AMD EPYC).", "Together these used 28 vCPU-minutes and 6 s of an H100."]}}